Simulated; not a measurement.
{"material": "amorphous SiO₂/largely crystalline HfO₂ with an oxide layer of 75% Li and 25% Al", "family": "dipole layers between amorphous silica and largely crystalline hafnia", "design": {"dopant": "Al", "codopant": "Li", "share": 75}, "added_cations_1e14_per_cm2": {"Al": 1.81, "Li": 5.44}, "method": "Learned potentials made this structure. NEP89 quenched the two films, and PET-MAD relaxed them, and then, with every mass set to 25 u, melted the middle of the stack at 5000 K, held it at 3200 K for 4.5 ps, cooled it to 1400 K in 9 ps and then to 100 K, and relaxed it. r²SCAN at 500 eV (PAW, Γ point, dipole correction) then relaxed it for up to 12 steps, towards 0.12 eV/Å. Atoms tagged 0 stayed where the potentials put them, and those tagged 2 moved as one body. The undoped stacks' and crystalline oxides' values were calculated beforehand in the DFT code, with the same PAW files. A threshold shift is the vacuum step of a blank, which is the same stack with a layer of HfO₂, less this stack's.", "check_against_measurements": "This method missed its check: for six elements, differences between mean shifts were 0.32 V off, where 0.25 was allowed and predicting no change gives 0.44. That supports a large change's direction, and not its size. The other quantities are unchecked. Measured with Al alone, in other stacks: +40 mV for each 10¹⁴/cm² (Suarez-Segovia et al., IEEE Electron Device Letters), and +0.12 V for 0.56 nm of its oxide (Zheng et al., IEEE Transactions on Electron Devices, 2022). No measured shift was compared for Li.", "limits": "There is no silicon channel, gate metal or fixed charge, and the layer was put at the interface by hand. The potentials have no explicit long-range electrostatics. PET-MAD's energies favour large dipoles more than r²SCAN's do, so it probably exaggerates differences between layers. The slab's free faces can set its gap. The melt's height is fixed by an assumed volume for each oxide, which the added thickness mostly repeats.", "note": "This is one small glass. Its step scatters from glass to glass by 0.6 to 1.2 V, depending on the layer, so only the mean of many is a prediction. A state's shares are as the DFT code divides it among the atoms, and another division would give other shares.", "zero_of_the_shifts": "The blank only adds HfO₂ to HfO₂, which should shift nothing, yet its vacuum step lies 0.26 ± 0.05 V from that of the stack with no layer, for an unknown cause. So the zero of these shifts is unsure by about that much, and those from the blank were mostly more negative than the measured ones.", "threshold_shift_of_all_cells_V": {"mean": -0.633, "standard_error": 0.081, "cells": 126, "mean_from_the_stack_with_no_layer": -0.372}, "r2SCAN": {"vacuum_step_hafnia_less_silica_eV": -0.587, "slab_gap_eV": 4.282, "highest_filled_state_shares": {"O": 0.96, "Si": 0.0, "Hf": 0.04, "Li": 0.0, "Al": 0.0}, "lowest_empty_state_shares": {"O": 0.45, "Si": 0.03, "Hf": 0.48, "Li": 0.02, "Al": 0.02}, "threshold_shift_V": -1.309, "largest_force_left_eV_per_angstrom": 0.09, "dopants": {"Al": {"effective_coordination_number": 3.97, "oxygen_bond_angstrom": 1.776, "share_of_its_oxygens_on_Si": 0.62, "share_of_its_oxygens_on_Hf": 0.38}, "Li": {"effective_coordination_number": 2.9, "oxygen_bond_angstrom": 1.924, "share_of_its_oxygens_on_Si": 0.82, "share_of_its_oxygens_on_Hf": 0.41}}, "Si_O_Si_bridges": 38, "oxygens_on_one_Si": 20, "O_O_bonds": 0}, "structure_from_the_learned_potentials": {"cell_angstrom": [10.5, 10.5, 28.0], "elements": "O O O O Si Si O Si Si Si Si O O Si O O O O Si O O O Si O O O Si Si O Si Si Si Si O O O O Si O O O Si O Si O O O O Si O O O O O O Si Si O Si O O O O O Si O O O O Si O O Hf O O O O O O O O O O O O O O Hf O Hf O Hf O O Hf O O O O O Hf Hf O Hf O O O O O Hf O Hf Hf Hf O Hf O Hf O Hf O O O O O O Hf Hf Hf O Hf O O O Hf Hf Hf O O O O Hf Hf O O Li Li O Li Li Al O Al Li O Li O O", "tags": "11100110101111110100100100100100010101110111101110000011010011101010010111211112112221122211221212112121222222211222121212121112221211212112111211111111111111", "positions_angstrom": [[1.756, 1.827, 16.539], [0.092, 0.676, 14.279], [9.654, 2.822, 16.395], [1.158, 9.436, 7.384], [10.282, 9.322, 8.19], [4.128, 4.115, 14.794], [2.88, 0.226, 13.389], [3.871, 9.848, 6.698], [1.702, 4.26, 12.892], [7.702, 5.45, 6.65], [4.106, 0.121, 9.531], [6.213, 6.674, 13.112], [1.591, 4.506, 11.298], [8.92, 4.224, 16.067], [5.037, 3.174, 17.751], [3.278, 4.116, 13.359], [6.388, 6.367, 6.45], [1.615, 8.822, 11.835], [8.786, 3.986, 9.043], [4.925, 8.612, 6.528], [10.239, 4.681, 9.375], [4.45, 1.598, 9.02], [5.206, 7.167, 7.211], [7.239, 9.229, 11.834], [5.641, 7.363, 8.776], [8.546, 9.056, 5.61], [4.684, 7.148, 12.826], [4.771, 2.083, 7.506], [7.656, 3.997, 5.915], [1.142, 5.253, 9.925], [1.164, 9.407, 5.772], [3.706, 4.853, 8.106], [9.131, 0.048, 6.013], [4.855, 4.943, 9.297], [3.899, 6.18, 7.171], [8.193, 3.552, 10.428], [9.299, 10.493, 7.643], [7.783, 2.494, 11.573], [9.083, 2.163, 12.505], [3.612, 6.653, 13.902], [9.624, 7.906, 7.73], [0.503, 8.13, 10.833], [4.451, 6.72, 11.211], [0.001, 1.608, 13.022], [5.458, 9.92, 10.062], [0.422, 7.996, 5.364], [3.042, 0.065, 10.728], [6.99, 6.252, 10.646], [5.529, 6.266, 9.995], [3.931, 3.467, 7.275], [6.352, 2.299, 7.374], [4.395, 0.877, 6.463], [0.125, 0.099, 5.307], [2.744, 9.601, 5.513], [8.539, 7.197, 13.937], [2.054, 10.416, 12.019], [9.46, 7.758, 6.094], [9.764, 7.525, 11.603], [7.792, 2.586, 6.721], [8.871, 6.288, 5.874], [6.613, 3.12, 12.419], [7.398, 1.127, 10.759], [8.578, 4.681, 14.544], [8.246, 1.367, 5.731], [6.395, 10.487, 11.285], [8.867, 2.793, 7.932], [0.791, 0.872, 11.771], [2.251, 5.004, 8.805], [7.91, 5.144, 8.255], [0.581, 2.67, 17.245], [3.472, 9.816, 8.286], [1.249, 6.88, 10.121], [2.132, 0.564, 18.291], [2.775, 9.127, 19.029], [1.307, 9.413, 22.691], [10.45, 7.043, 18.37], [9.973, 5.368, 16.457], [5.15, 5.605, 18.433], [7.474, 4.394, 16.77], [6.55, 5.915, 22.693], [0.933, 9.704, 17.31], [0.998, 2.89, 13.368], [1.622, 7.663, 20.874], [9.365, 9.418, 22.641], [9.361, 5.922, 22.648], [5.826, 7.88, 15.372], [0.079, 1.572, 18.367], [5.402, 0.666, 22.262], [4.152, 4.173, 20.68], [7.994, 5.919, 21.171], [6.178, 8.424, 18.062], [4.551, 7.488, 18.614], [4.152, 0.666, 20.676], [6.877, 4.168, 20.878], [6.655, 4.17, 18.585], [6.876, 0.667, 20.877], [2.69, 6.083, 18.986], [4.108, 5.925, 22.639], [1.202, 4.046, 17.815], [0.942, 5.473, 13.639], [5.406, 4.167, 22.265], [6.823, 9.338, 16.379], [6.876, 7.667, 20.88], [5.047, 1.461, 16.585], [1.625, 0.666, 20.873], [9.404, 0.667, 20.687], [9.364, 2.417, 22.642], [6.551, 9.417, 22.693], [1.622, 4.169, 20.868], [2.74, 9.415, 21.157], [4.109, 9.418, 22.63], [8.634, 0.752, 18.268], [10.194, 6.385, 14.798], [0.159, 0.665, 22.268], [9.403, 4.169, 20.688], [5.401, 7.666, 22.266], [3.759, 0.277, 17.27], [0.16, 4.166, 22.269], [5.523, 10.493, 15.117], [0.157, 7.664, 22.272], [2.788, 2.417, 19.051], [1.306, 5.912, 22.692], [8.354, 9.462, 19.092], [1.306, 2.419, 22.685], [7.864, 5.823, 19.065], [1.292, 7.271, 15.714], [7.845, 7.419, 12.003], [2.742, 5.917, 21.16], [7.992, 9.417, 21.17], [4.109, 2.418, 22.63], [3.261, 4.241, 18.253], [6.55, 2.417, 22.689], [4.506, 8.732, 12.72], [4.346, 2.527, 14.989], [7.994, 2.417, 21.168], [1.567, 7.936, 17.772], [2.741, 2.418, 21.155], [8.127, 7.43, 16.482], [7.823, 2.535, 19.01], [9.404, 7.664, 20.687], [3.477, 7.552, 16.909], [6.918, 6.361, 15.07], [8.579, 7.564, 18.43], [4.151, 7.665, 20.678], [5.433, 0.671, 12.39], [1.896, 1.343, 14.734], [3.424, 8.355, 11.012], [5.597, 4.79, 14.797], [10.36, 10.266, 15.788], [7.012, 3.745, 13.976], [4.605, 10.232, 13.612], [0.057, 9.278, 9.77], [2.96, 6.634, 15.494], [4.947, 2.492, 12.576], [8.698, 10.124, 16.564], [0.095, 5.093, 18.964], [6.678, 0.713, 17.418], [3.26, 4.882, 16.003]]}, "structure_after_r2SCAN": {"cell_angstrom": [10.5, 10.5, 28.0], "elements": "O O O O Si Si O Si Si Si Si O O Si O O O O Si O O O Si O O O Si Si O Si Si Si Si O O O O Si O O O Si O Si O O O O Si O O O O O O Si Si O Si O O O O O Si O O O O Si O O Hf O O O O O O O O O O O O O O Hf O Hf O Hf O O Hf O O O O O Hf Hf O Hf O O O O O Hf O Hf Hf Hf O Hf O Hf O Hf O O O O O O Hf Hf Hf O Hf O O O Hf Hf Hf O O O O Hf Hf O O Li Li O Li Li Al O Al Li O Li O O", "tags": "11100110101111110100100100100100010101110111101110000011010011101010010111211112112221122211221212112121222222211222121212121112221211212112111211111111111111", "positions_angstrom": [[1.162, 1.639, 16.6], [-0.319, 0.571, 14.27], [9.129, 2.748, 16.442], [1.158, 9.436, 7.384], [10.282, 9.322, 8.19], [3.795, 3.996, 14.845], [2.596, 0.236, 13.337], [3.871, 9.848, 6.698], [1.497, 4.064, 12.836], [7.702, 5.45, 6.65], [3.944, 0.181, 9.558], [5.984, 6.673, 13.178], [1.552, 4.282, 11.233], [8.458, 4.168, 16.091], [4.464, 3.016, 17.867], [3.052, 3.948, 13.348], [6.388, 6.367, 6.45], [1.579, 8.798, 11.75], [8.786, 3.986, 9.043], [4.925, 8.612, 6.528], [10.24, 4.608, 9.353], [4.45, 1.598, 9.02], [5.206, 7.167, 7.211], [7.067, 9.256, 11.945], [5.641, 7.363, 8.776], [8.546, 9.056, 5.61], [4.449, 7.13, 12.86], [4.771, 2.083, 7.506], [7.656, 3.997, 5.915], [1.129, 5.157, 9.936], [1.164, 9.407, 5.772], [3.706, 4.853, 8.106], [9.131, 0.048, 6.013], [4.844, 4.959, 9.304], [3.899, 6.18, 7.171], [8.129, 3.511, 10.389], [9.299, 10.493, 7.643], [7.54, 2.509, 11.507], [8.77, 2.121, 12.51], [3.3, 6.598, 13.841], [9.624, 7.906, 7.73], [0.388, 8.059, 10.882], [4.346, 6.758, 11.196], [-0.332, 1.492, 13.001], [5.145, 9.87, 10.276], [0.422, 7.996, 5.364], [2.773, 0.287, 10.655], [6.911, 6.292, 10.729], [5.471, 6.298, 10.024], [3.931, 3.467, 7.275], [6.352, 2.299, 7.374], [4.395, 0.877, 6.463], [0.125, 0.099, 5.307], [2.744, 9.601, 5.513], [8.27, 7.149, 14.09], [1.817, 10.426, 11.946], [9.46, 7.758, 6.094], [9.626, 7.597, 11.74], [7.792, 2.586, 6.721], [8.871, 6.288, 5.874], [6.329, 3.201, 12.242], [7.092, 1.122, 10.751], [8.155, 4.561, 14.543], [8.246, 1.367, 5.731], [6.167, 10.484, 11.421], [8.867, 2.793, 7.932], [0.428, 0.71, 11.757], [2.251, 5.004, 8.805], [7.91, 5.144, 8.255], [0.014, 2.507, 17.313], [3.472, 9.816, 8.286], [1.086, 6.75, 10.244], [1.493, 0.355, 18.336], [2.03, 8.921, 19.098], [0.524, 9.222, 22.801], [9.929, 6.894, 18.465], [9.545, 5.316, 16.409], [4.526, 5.397, 18.656], [7.027, 4.385, 16.833], [5.766, 5.724, 22.803], [0.324, 9.526, 17.251], [0.755, 2.711, 13.306], [0.838, 7.472, 20.984], [8.582, 9.227, 22.751], [8.578, 5.731, 22.758], [5.306, 7.69, 15.476], [-0.54, 1.412, 18.425], [4.619, 0.474, 22.372], [3.369, 3.981, 20.791], [7.211, 5.727, 21.281], [5.434, 8.277, 18.226], [3.89, 7.275, 18.777], [3.369, 0.474, 20.786], [6.094, 3.976, 20.988], [6.11, 4.039, 18.608], [6.093, 0.475, 20.987], [2.013, 5.862, 19.105], [3.325, 5.734, 22.749], [0.684, 3.869, 17.865], [0.647, 5.27, 13.482], [4.623, 3.976, 22.375], [6.222, 9.156, 16.597], [6.093, 7.476, 20.99], [4.474, 1.277, 16.73], [0.842, 0.474, 20.984], [8.621, 0.475, 20.797], [8.58, 2.225, 22.752], [5.768, 9.226, 22.803], [0.839, 3.978, 20.978], [1.957, 9.223, 21.267], [3.326, 9.226, 22.74], [7.993, 0.59, 18.413], [9.912, 6.158, 14.68], [-0.624, 0.474, 22.378], [8.62, 3.978, 20.798], [4.618, 7.475, 22.376], [3.127, 0.102, 17.331], [-0.623, 3.974, 22.379], [5.024, 10.347, 15.273], [-0.626, 7.472, 22.382], [2.133, 2.199, 19.168], [0.523, 5.72, 22.802], [7.674, 9.264, 19.172], [0.523, 2.227, 22.795], [7.21, 5.687, 19.184], [0.918, 7.117, 15.599], [7.681, 7.45, 12.138], [1.959, 5.725, 21.27], [7.209, 9.226, 21.28], [3.326, 2.226, 22.74], [2.713, 4.025, 18.481], [5.767, 2.225, 22.799], [4.302, 8.725, 12.782], [3.98, 2.422, 15.122], [7.211, 2.225, 21.278], [0.986, 7.775, 17.68], [1.958, 2.227, 21.265], [7.522, 7.376, 16.688], [7.161, 2.382, 19.109], [8.621, 7.472, 20.797], [2.943, 7.367, 17.009], [6.55, 6.283, 15.165], [8.065, 7.379, 18.609], [3.368, 7.474, 20.788], [5.253, 0.68, 12.562], [1.447, 1.141, 14.814], [3.515, 8.497, 11.001], [5.258, 4.687, 14.792], [9.696, 10.207, 15.778], [6.639, 3.703, 13.88], [4.287, 10.227, 13.677], [-0.004, 9.186, 9.77], [2.647, 6.549, 15.466], [4.662, 2.532, 12.448], [8.065, 10.107, 16.664], [-0.211, 5.018, 19.062], [6.009, 0.5, 17.672], [2.87, 4.811, 15.942]]}, "run_times": ["melt and quench of 2 cells with the learned potential PET-MAD, 64 runs (158 atoms): 1,994 to 8,509 s each on 4 vCPUs (AMD EPYC, Intel Xeon).", "r²SCAN relaxation, 126 runs (158 atoms): 89 to 1,089 s each on 16 vCPUs (AMD EPYC, Intel Xeon).", "HSE06 single point, 4 runs (158 atoms): 384 to 628 s each on 16 vCPUs (AMD EPYC, Intel Xeon)."]}